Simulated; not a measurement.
{"material": "amorphous Ge₄₈In₁₃Se₂₇Te₁₂", "family": "infrared chalcogenide glasses", "design": {"base": "Ge", "second": "Se", "second_percent": 27, "third": "Te", "third_percent": 12, "fourth": "In", "fourth_percent": 13}, "nominal_atomic_percent": {"Ge": 48.0, "In": 13.0, "Se": 27.0, "Te": 12.0}, "method": "One cell of this glass, which learned potentials quenched from the melt and DFT then relaxed. One cell's values scatter about the glass's. The melts were cooled under a load, which was chosen to bring six trial glasses near their measured densities. So fast a quench leaves more disorder than a real glass has, and the composition may really crystallise or unmix. VASP then calculated the cells in r²SCAN+rVV10 at one k-point, without spin. A learned potential proposes how the ions follow a strain or a field, and directions in which it slides are pinned. That can leave one cell's modulus a fifth too high. The moduli are Voigt's averages, an upper bound. Neighbours are counted within 0.4 Å of the sum of their covalent radii but not across four-membered rings, and their means are over the atoms. The mean bond length averages each kind of bond's median. The formation energy is from the elements' crystals and molecules, with no correction. The electrons' responses are plain r²SCAN's. The spectrum is of independent electrons on a finer mesh, with the empty bands raised by HSE06's shift. Tauc's line is fitted where α is 100,000 to 400,000 per cm. The index is at 1550 nm, from that spectrum alone. The index leaves out the defects' absorption, below the Tauc gap or under 0.25 eV in r²SCAN. A nearly gapless cell's index can be a fifth from the others'.", "check_against_measurements": {"summary": "Against measurements on chalcogenide films and glasses, this method's mean error, and its root-mean-square error in a change, were: density 3% low and 4% (32 cases, and 1 with no value); Young's modulus 14% low and 20% (32 cases); index 7% high and 11% (18 cases); dielectric constant κ 4% high and 24% (8 cases, and 2 with no value); Tauc gap 22% low and 29% (27 cases). Over amorphous materials of all sorts, they were 1% high and 2% for 50 bond lengths, and 1% high and 13% for 53 coordination numbers. Between like materials the Tauc gap did no better than predicting no change. There were too few cases to judge dielectric constant κ. No formation energy or thermal conductivity was compared.", "properties": {"density": {"bar": "met", "least_change_taken_as_resolved": "10%"}, "Young's modulus": {"bar": "missed, with an error in a change of 20%, against a bar of 13% and 44% for predicting no change", "least_change_taken_as_resolved": "22%"}, "refractive index": {"bar": "missed, with an error in a change of 11%, against a bar of 3.5% and 22% for predicting no change", "least_change_taken_as_resolved": "13%"}, "mean bond length": {"bar": "missed, with an error in a change of 2.7% among films, against a bar of 2% and 22% for predicting no change", "least_change_taken_as_resolved": "4%"}, "mean coordination number": {"bar": "missed, with an error in a change of 13% (15% among films), against a bar of 10% and 69% for predicting no change", "least_change_taken_as_resolved": "17%"}}, "failed": {"Tauc gap, between like materials": "an error in a change of 29%, against a bar of 9% and 24% for predicting no change"}}, "atoms_in_the_cell": {"Ge": 50, "In": 14, "Se": 28, "Te": 12}, "density_g_per_cm3": 5.347, "youngs_modulus_gpa": 40.754, "mean_coordination": 3.404, "mean_bond_length_angstrom": 2.602, "formation_energy_ev_per_atom": -0.098, "bulk_modulus_gpa": 32.764, "shear_modulus_gpa": 15.763, "failures": [], "structure_from_the_learned_potential": {"cubic_cell_side_angstrom": 14.176, "positions_angstrom": {"Ge": [[3.579, 0.308, 7.482], [13.158, 8.632, 5.417], [6.254, 4.994, 8.691], [12.655, 2.592, 8.008], [5.271, 8.003, 5.502], [11.619, 6.782, 4.681], [8.409, 5.934, 0.055], [12.892, 11.003, 4.721], [10.92, 12.339, 11.635], [13.883, 0.908, 12.955], [5.869, 11.182, 8.151], [12.67, 13.0, 6.76], [10.821, 11.235, 0.868], [12.178, 6.435, 12.552], [9.796, 5.915, 12.192], [13.902, 4.082, 6.418], [9.557, 3.894, 1.148], [5.892, 2.74, 9.748], [10.988, 1.777, 6.38], [13.875, 13.395, 2.097], [8.573, 12.31, 0.998], [1.449, 0.882, 6.28], [1.341, 13.663, 4.153], [11.48, 4.163, 9.636], [0.081, 2.883, 0.415], [12.228, 9.037, 7.636], [6.241, 6.591, 10.668], [3.02, 12.583, 10.934], [8.629, 7.051, 10.366], [8.676, 13.074, 10.988], [4.993, 12.791, 12.589], [9.703, 3.525, 11.433], [7.739, 2.21, 1.679], [13.013, 11.025, 2.179], [4.857, 8.545, 11.238], [4.853, 7.835, 1.608], [7.564, 11.082, 10.025], [9.879, 0.801, 9.682], [13.269, 8.286, 11.196], [12.943, 4.733, 4.159], [2.949, 9.061, 9.724], [7.434, 13.275, 13.076], [9.345, 9.359, 9.897], [5.893, 0.651, 6.687], [12.119, 3.757, 1.9], [6.935, 1.415, 13.638], [14.061, 0.523, 8.196], [7.249, 3.024, 11.801], [3.631, 12.224, 8.569], [11.285, 9.892, 11.465]], "In": [[9.417, 6.919, 6.225], [0.476, 6.204, 7.862], [9.528, 10.384, 4.151], [4.448, 10.701, 4.227], [1.674, 10.625, 7.584], [12.62, 6.457, 1.016], [2.348, 10.166, 0.068], [2.595, 4.658, 2.001], [1.239, 6.87, 12.524], [1.271, 0.524, 10.685], [6.65, 2.805, 5.292], [7.609, 8.091, 1.644], [3.241, 0.309, 1.265], [11.837, 1.076, 2.291]], "Se": [[10.801, 7.665, 2.604], [10.279, 2.408, 13.509], [7.613, 7.944, 4.536], [7.304, 10.738, 2.32], [1.552, 2.241, 2.358], [4.348, 11.819, 0.489], [9.849, 9.473, 7.51], [1.818, 10.55, 11.53], [3.805, 7.922, 13.393], [5.811, 8.77, 7.824], [12.362, 7.105, 9.081], [3.714, 13.54, 3.651], [4.495, 1.19, 13.317], [5.736, 2.346, 2.896], [1.19, 11.346, 4.929], [6.356, 10.283, 11.979], [12.578, 0.888, 4.843], [6.956, 0.823, 8.845], [13.966, 9.571, 0.481], [4.88, 5.642, 2.548], [2.96, 8.993, 2.478], [10.184, 9.394, 13.598], [1.243, 8.213, 6.277], [12.058, 14.068, 10.485], [1.847, 3.182, 5.794], [1.079, 13.399, 0.095], [11.632, 13.109, 13.774], [8.707, 5.496, 8.426]], "Te": [[6.112, 5.14, 12.939], [10.052, 13.624, 7.203], [2.154, 4.222, 13.457], [5.174, 5.14, 6.329], [9.043, 0.105, 2.758], [6.762, 12.421, 6.006], [13.273, 11.086, 8.836], [9.407, 3.46, 5.086], [2.505, 6.393, 9.818], [0.565, 6.371, 3.017], [3.305, 2.272, 9.313], [13.326, 4.245, 11.512]]}}, "structure_relaxed_by_dft": {"cubic_cell_side_angstrom": 14.077, "positions_angstrom": {"Ge": [[3.538, 0.356, 7.38], [13.088, 8.531, 5.36], [6.202, 4.961, 8.601], [12.713, 2.568, 8.026], [5.219, 8.103, 5.333], [11.643, 6.64, 4.592], [8.319, 5.879, 0.117], [12.626, 10.88, 4.628], [10.926, 12.252, 11.493], [13.644, 0.925, 12.953], [5.796, 11.124, 8.087], [12.569, 12.859, 6.674], [10.658, 11.073, 0.812], [12.085, 6.428, 12.468], [9.701, 5.886, 12.166], [13.9, 4.053, 6.404], [9.465, 3.988, 1.439], [5.754, 2.742, 9.76], [10.983, 1.815, 6.378], [13.659, 13.146, 1.995], [8.478, 12.238, 0.972], [1.404, 0.829, 6.17], [1.249, 13.508, 4.052], [11.33, 4.057, 9.588], [0.257, 2.831, 0.43], [12.135, 8.923, 7.554], [6.131, 6.537, 10.57], [2.946, 12.582, 10.818], [8.536, 7.03, 10.325], [8.678, 12.968, 10.906], [4.942, 12.809, 12.447], [9.607, 3.486, 11.474], [7.561, 2.311, 1.751], [12.819, 10.716, 2.107], [4.812, 8.527, 11.152], [4.896, 7.852, 1.605], [7.513, 11.019, 9.928], [9.682, 0.842, 9.581], [13.243, 8.257, 11.142], [12.968, 4.572, 4.106], [2.901, 9.019, 9.637], [7.386, 13.253, 12.961], [9.291, 9.314, 9.775], [5.897, 0.681, 6.726], [12.294, 3.805, 1.749], [6.861, 1.466, 13.61], [13.983, 0.426, 8.148], [7.157, 3.073, 11.786], [3.571, 12.182, 8.466], [11.218, 9.786, 11.365]], "In": [[9.358, 6.523, 6.012], [0.535, 6.134, 7.877], [9.303, 10.585, 4.42], [4.658, 10.631, 3.984], [1.651, 10.565, 7.451], [12.683, 6.575, 0.995], [2.279, 10.091, 0.012], [2.727, 4.528, 2.009], [1.257, 6.728, 12.514], [1.191, 0.69, 10.74], [6.582, 2.895, 5.376], [7.698, 8.042, 1.683], [3.225, 0.14, 1.256], [11.813, 1.134, 2.121]], "Se": [[10.83, 7.721, 2.575], [10.137, 2.469, 13.612], [7.653, 7.976, 4.53], [7.192, 10.679, 2.33], [1.666, 2.107, 2.37], [4.355, 11.712, 0.4], [9.764, 9.313, 7.399], [1.756, 10.544, 11.421], [3.814, 7.904, 13.312], [5.639, 8.748, 7.714], [12.311, 7.022, 9.019], [3.679, 13.291, 3.698], [4.43, 1.195, 13.227], [5.594, 2.176, 3.048], [1.056, 11.199, 4.812], [6.361, 10.179, 11.907], [12.509, 0.996, 4.753], [6.694, 0.683, 9.018], [13.792, 9.302, 0.299], [5.016, 5.612, 2.489], [2.938, 8.99, 2.48], [9.933, 9.305, 13.417], [1.283, 8.123, 6.239], [11.934, 0.042, 10.402], [1.934, 3.13, 5.768], [1.044, 13.224, 0.042], [11.543, 12.924, 13.681], [8.678, 5.425, 8.431]], "Te": [[6.007, 5.2, 12.906], [9.941, 13.568, 7.11], [2.326, 4.124, 13.35], [5.118, 5.243, 6.252], [9.0, 0.177, 2.669], [6.585, 12.277, 5.864], [13.166, 10.977, 8.765], [9.322, 3.511, 5.047], [2.598, 6.295, 9.761], [0.711, 6.278, 3.054], [3.173, 2.349, 9.218], [13.248, 4.234, 11.418]]}}, "run_times": ["melt and quench on a learned NEP in LAMMPS, and an anneal on PET-MAD-S 1.6, 6 runs (96 to 104 atoms): 932 to 1,291 s each on 4 vCPUs (AMD EPYC).", "r²SCAN+rVV10 relaxation in VASP, 6 runs (96 to 104 atoms): 420 to 779 s each on 16 vCPUs (AMD EPYC, Intel Xeon).", "r²SCAN response to a field in VASP, with no result: 85 s on 16 vCPUs (AMD EPYC).", "r²SCAN+rVV10 elastic constants in VASP, 6 runs (96 to 104 atoms): 421 to 919 s each on 16 vCPUs (AMD EPYC, Intel Xeon).", "HSE06 levels in VASP, 4 runs (96 to 104 atoms): 115 to 243 s each on 16 vCPUs (AMD EPYC).", "r²SCAN optical spectrum in VASP, 4 runs (96 to 104 atoms): 368 to 704 s each on 16 vCPUs (AMD EPYC).", "r²SCAN response to a field in VASP, 3 runs (96 to 104 atoms): 2,141 to 2,854 s each on 16 vCPUs (AMD EPYC).", "r²SCAN+rVV10 force constants in VASP, 3 runs (96 to 104 atoms): 541 to 684 s each on 16 vCPUs (AMD EPYC)."]}